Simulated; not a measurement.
{"formula": "Na2Pt3O8", "space_group": "C2/m", "property": "magnetic ground state among collinear orders", "method": {"name": "r²SCAN", "program": "dft", "known_error": "On insulators without a U in our tests, it told rightly whether a magnet has a net moment or is an antiferromagnet in 124 of 135, missed measured ordered moments by 0.4 μB on average, and gave an order to 9 of 22 that really have none. Its competing phases and elements may have used any of our builds. Put on one zero, their energies agreed within 0.13 meV per atom in nine of ten, but about one magnetic run in fifty ended in another state."}, "notes": ["The moments are spins alone, and a site's is that within a sphere whose radius is about 0.4 of its atom's shortest bond.", "A label such as Pt1 counts that element's sites, in the structure's order.", "The values with spin–orbit coupling rest on a further run, with no atom moved and the spins started along c. All the others leave it out.", "The ground state's two gaps alone don't show whether spin–orbit coupling has inverted the bands."], "caution": "Some of these results are doubtful; see the notes after them.", "values": {"magnetic_order": "ferromagnetic", "kind_of_order_is_decided_in_this_method": false, "net_moment_μB_per_formula_unit": 2.0, "magnetisation_T": 0.14, "site_moments_μB": {"Pt1": 0.22, "Pt2": 0.22, "O2": 0.18, "O3": 0.17}, "with_spin_orbit": {"sizes_of_spin_moments_μB": {"Pt": 0.21, "O": {"from": 0.0, "to": 0.17}}, "net_spin_moment_μB_per_formula_unit": 1.91}, "without_it_on_the_same_k_points": {"sizes_of_spin_moments_μB": {"Pt": 0.22, "O": {"from": 0.0, "to": 0.18}}, "net_spin_moment_μB_per_formula_unit": 2.0}, "list_of_orders": [{"order": "spins opposed in none of the Pt2–Pt2 pairs at 3.01 Å, none of the Pt1–Pt2 pairs at 3.06 Å, none of the Pt1–Pt1 pairs at 5.23 Å, all of the Pt1–Pt2 pairs at 5.53 Å and all of the Pt1–Pt1 pairs at 6.38 Å", "energy_meV_per_magnetic_atom": -0.3}, {"order": "parallel spins", "energy_meV_per_magnetic_atom": 0}, {"order": "spins opposed in all of the Pt1–Pt1 pairs at 5.23 Å and none at 6.38 Å (0.2 μB on only 1/3 of the Pt)", "energy_meV_per_magnetic_atom": 7.2}, {"order": "spins opposed in all of the Pt2–Pt2 pairs at 3.01 Å, none of the Pt1–Pt2 pairs at 3.06 Å, none of the Pt1–Pt1 pairs at 5.23 Å, half of the Pt1–Pt2 pairs at 5.53 Å and half of the Pt1–Pt1 pairs at 6.38 Å (0.2 μB on only 1/3 of the Pt)", "energy_meV_per_magnetic_atom": 36}]}, "structure": {"cell": {"a": 11.172, "b": 6.182, "c": 5.235, "beta": 109.51}, "sites": [["Na", "4i", 0.2791, 0, 0.849], ["Pt", "2a", 0, 0, 0], ["Pt", "4h", 0, 0.2563, 0.5], ["O", "4i", 0.0957, 0, 0.4058], ["O", "4i", 0.4, 0, 0.5568], ["O", "8j", 0.0991, 0.2239, 0.8891]], "relaxed_in": "r²SCAN", "starting_structure": "a calculated one from the Alexandria database"}, "ground_state": {"method": "r²SCAN", "program": "dft", "energy_above_hull_meV_per_atom": 14}, "notes_on_the_results": {"notes": ["By their coarse meshes of k-points, the list's energies can be several meV off.", "The magnetic order is undecided, since the lowest states are too close to rank with confidence. One of them has opposed spins and no net moment, and the values are for another.", "No state is clearly lower than this one, of those found from 14 collinear starts. The list's distances and energies, per Pt, are from rougher runs with fewer k-points, on the structure relaxed from parallel spins. With the full k-points, and relaxed only where that promised a gain, the best other state lies 0.3 meV per Pt lower. That is so slight that parallel spins are shown by convention. The list leaves out further states, from +7.4 up.", "In r²SCAN, a gap as narrow as this crystal's is often half the real one, or less."]}}